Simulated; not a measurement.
{"material": "amorphous Ta₀.₉Be₀.₁O₂.₃₅ on monolayer MoS₂", "family": "amorphous insulators on monolayer channels", "design": {"channel": "MoS2", "host": "Ta", "guest": "Be", "share": 0.1, "nitrogen": 0}, "what": "one periodic stack of amorphous Ta₀.₉Be₀.₁O₂.₃₅ and monolayer MoS₂, with two interfaces", "formula": "Be3Mo12Ta30H8O82S24", "method": "A stack is periodic, with one perfect trigonal prismatic sheet of 12 formula units between the two faces of a film of the insulator. The film was melted and quenched alone by the learned potential PET-MAD, with every mass set to 25 u, and four hydrogens on each face, which extra anions balance (two H₂O in an oxide). Restraints kept it within 21 Å, the anions apart, and each hydrogen on an anion near its face. That potential, with D3's dispersion, laid the sheet on the film and set the stack's height. Then r²SCAN+rVV10 relaxed its atoms for up to about eight steps at Γ, and r²SCAN at one other k-point lined up the sheet and the film's middle by the potentials at their atoms. The insulator's edges are medians over 6 cells of the glass alone, which PET-MAD quenched and r²SCAN relaxed. They are from PBE0 with 1/ε∞ of exact exchange, in one snapshot of PET-MAD's zero-point and 300 K vibrations. The sheet is cut from the 2H crystal, as r²SCAN+rVV10 relaxes that. Its edges are the free sheet's in HSE06, each moved as spin–orbit coupling moves r²SCAN's. The code is our DFT code, but for the crystal, the spin–orbit shifts and the glass's ε∞, which are VASP's.", "check_against_measurements": {"summary": "This method failed its check, against 20 barriers for holes by photoemission on MoS₂ and WS₂ of one or more layers. A change of insulator was 1.31 eV off (root mean square), where 0.5 was allowed and predicting no change gives 1.28. The values were 1.0 eV off, and the worst, one each of TiO₂ and ZnO, 2.5 eV. Three changes of channel on silica were 0.95 eV off, against 0.57. Six conduction edges by internal photoemission were from 0.4 eV too low to 1.4 eV too high. These figures are from before hydrogen was tethered to the anions in the melt. The channel's gap, which the barrier for electrons subtracts, is unchecked, as are the density, the permittivity and the bonds.", "properties": {}}, "caveats": ["The barriers rest on the dipoles of the film's faces, which the potential and the assumed amount of hydrogen set, and the standard errors leave that out. The potential feels no long-range field, and nothing keeps a film unpolarised. So a stack's barriers are for the film's middle, between faces whose own can differ by 2 eV. An insulator that is grown on a sheet may meet it quite differently, and its screening of the sheet's gap isn't included.", "A stack has a gap if r²SCAN gives it over 0.3 eV at its one k-point. The others are averaged in, and the mean is unsound if they are the majority.", "By our own rule, a cell is partly crystallised if its cations' strongest Bragg peak is over half a perfect crystal's. Glassy ones have 0.15 to 0.4 of it, and some lie between.", "The hybrid's gaps of these glasses can miss those of real films by about 2 eV either way. Silica's is 9.9 eV against a measured 8.9 (Afanas'ev and Stesmans, 2000).", "The quick quench leaves defects in some films, such as molecules of water, or silicon with under four anions."], "this_stack": {"electron_barrier_ev": 0.785, "hole_barrier_ev": 2.591, "r2scan_gap_at_one_k_point_ev": 2.134}, "mean_of_all_stacks": {"electron_barrier_ev": 1.167, "hole_barrier_ev": 2.209, "percent_with_a_gap": 100.0}, "partly_crystallised": false, "strongest_bragg_peak_of_the_cations": 0.29, "closest_pair_across_without_hydrogen": {"atoms": "S–O", "angstrom": 2.88}, "hydrogens_on_no_anion": 0, "oxygens_with_two_or_more_hydrogens": 0, "quench_ps": 14.4, "structure_from_learned_potential": {"lattice_angstrom": [[11.0, 0.0, 0.0], [-5.5, 9.526, 0.0], [0.0, 0.0, 26.092]], "sites_fractional": [["Mo", 0.1671, 0.6608, 0.0617], ["S", 0.833, 0.3277, 0.0017], ["S", 0.8344, 0.329, 0.1208], ["Mo", 0.334, 0.9938, 0.062], ["S", 0.0009, 0.6619, 0.0019], ["S", 0.9996, 0.6613, 0.121], ["Mo", 0.1653, 0.1605, 0.0609], ["S", 0.8335, 0.8281, 0.0018], ["S", 0.8332, 0.8281, 0.1209], ["Mo", 0.334, 0.4967, 0.0606], ["S", 0.9991, 0.1611, 0.0014], ["S", 0.0, 0.1621, 0.1207], ["Mo", 0.5015, 0.8275, 0.0622], ["S", 0.1667, 0.4953, 0.0013], ["S", 0.167, 0.4942, 0.1206], ["Mo", 0.5015, 0.3277, 0.061], ["S", 0.1669, 0.9941, 0.0022], ["S", 0.1663, 0.9952, 0.121], ["Mo", 0.6669, 0.6611, 0.0613], ["S", 0.3339, 0.3281, 0.0014], ["S", 0.3329, 0.3296, 0.1187], ["Mo", 0.8333, 0.9945, 0.0614], ["S", 0.5016, 0.6628, 0.0016], ["S", 0.5004, 0.6603, 0.1211], ["Mo", 0.6675, 0.161, 0.0616], ["S", 0.3356, 0.8269, 0.0031], ["S", 0.3339, 0.8274, 0.1218], ["Mo", 0.8335, 0.4945, 0.0612], ["S", 0.5001, 0.1592, 0.0024], ["S", 0.5015, 0.1618, 0.1213], ["Mo", 0.9997, 0.8279, 0.0615], ["S", 0.6676, 0.4949, 0.0014], ["S", 0.6673, 0.4947, 0.1208], ["Mo", 0.0001, 0.3283, 0.061], ["S", 0.6666, 0.9941, 0.0021], ["S", 0.6681, 0.9954, 0.1214], ["O", 0.0772, 0.2617, 0.675], ["Ta", 0.0521, 0.6376, 0.6312], ["Ta", 0.4224, 0.8622, 0.4345], ["O", 0.4665, 0.4466, 0.5468], ["O", 0.4662, 0.783, 0.3815], ["Ta", 0.1191, 0.9806, 0.7751], ["O", 0.5803, 0.7123, 0.5504], ["Ta", 0.6164, 0.161, 0.734], ["O", 0.1452, 0.2327, 0.4952], ["O", 0.118, 0.9907, 0.3994], ["Ta", 0.9714, 0.5717, 0.3619], ["O", 0.7767, 0.2002, 0.6779], ["O", 0.9354, 0.9311, 0.7932], ["O", 0.3743, 0.7199, 0.4865], ["O", 0.4487, 0.0183, 0.3776], ["Ta", 0.2482, 0.9494, 0.3638], ["O", 0.6212, 0.7398, 0.3127], ["Ta", 0.1641, 0.3781, 0.6152], ["O", 0.5024, 0.029, 0.6804], ["Ta", 0.425, 0.4086, 0.3923], ["Ta", 0.6264, 0.1898, 0.5057], ["O", 0.681, 0.8467, 0.6989], ["Ta", 0.4605, 0.2739, 0.2899], ["Ta", 0.0449, 0.8935, 0.55], ["O", 0.8459, 0.13, 0.4755], ["Be", 0.4853, 0.729, 0.33], ["O", 0.8958, 0.6183, 0.6614], ["O", 0.9937, 0.5638, 0.4349], ["O", 0.661, 0.671, 0.6418], ["O", 0.8109, 0.3538, 0.5093], ["Ta", 0.7221, 0.6533, 0.3235], ["O", 0.65, 0.1476, 0.5783], ["O", 0.4296, 0.8962, 0.5693], ["O", 0.0523, 0.6698, 0.8089], ["O", 0.4772, 0.7706, 0.6345], ["O", 0.3395, 0.3545, 0.3201], ["O", 0.5606, 0.006, 0.4772], ["O", 0.5312, 0.9497, 0.8628], ["Ta", 0.8913, 0.4875, 0.8049], ["O", 0.9821, 0.0156, 0.5869], ["Ta", 0.7891, 0.953, 0.7563], ["O", 0.7348, 0.9741, 0.6075], ["O", 0.9414, 0.1581, 0.7493], ["O", 0.8471, 0.7619, 0.5812], ["O", 0.4798, 0.2132, 0.5286], ["Ta", 0.6933, 0.5118, 0.6919], ["O", 0.2778, 0.4574, 0.391], ["O", 0.1399, 0.8488, 0.7356], ["O", 0.391, 0.6937, 0.7467], ["O", 0.8708, 0.7028, 0.386], ["O", 0.6673, 0.0284, 0.7646], ["O", 0.9996, 0.2767, 0.5722], ["O", 0.4034, 0.2572, 0.2221], ["Ta", 0.5709, 0.9924, 0.6199], ["O", 0.1163, 0.8228, 0.6007], ["Ta", 0.9102, 0.548, 0.4998], ["O", 0.2492, 0.556, 0.5767], ["O", 0.2505, 0.8526, 0.431], ["O", 0.7449, 0.5589, 0.5112], ["O", 0.2996, 0.0791, 0.3098], ["O", 0.354, 0.6273, 0.297], ["O", 0.8693, 0.8114, 0.2871], ["O", 0.2887, 0.9174, 0.9071], ["O", 0.2137, 0.0516, 0.5322], ["Ta", 0.4798, 0.653, 0.691], ["O", 0.6196, 0.2512, 0.4392], ["Ta", 0.2253, 0.4565, 0.3206], ["Ta", 0.9433, 0.8698, 0.4285], ["O", 0.2439, 0.2779, 0.5893], ["Ta", 0.6483, 0.5762, 0.5693], ["O", 0.7336, 0.1146, 0.3817], ["Ta", 0.6395, 0.2109, 0.3697], ["O", 0.3965, 0.6457, 0.8582], ["O", 0.879, 0.5869, 0.2969], ["O", 0.1222, 0.3326, 0.2657], ["Ta", 0.4825, 0.7903, 0.8186], ["O", 0.664, 0.811, 0.8027], ["O", 0.7998, 0.3987, 0.3649], ["Ta", 0.3303, 0.2584, 0.5246], ["O", 0.5598, 0.5503, 0.7235], ["Ta", 0.4121, 0.0275, 0.8531], ["O", 0.6087, 0.4785, 0.2889], ["O", 0.5938, 0.5707, 0.3886], ["O", 0.3849, 0.3232, 0.4565], ["O", 0.9543, 0.4116, 0.857], ["O", 0.5924, 0.2115, 0.2961], ["Ta", 0.189, 0.7098, 0.7538], ["Be", 0.8014, 0.0615, 0.4202], ["O", 0.6094, 0.3208, 0.7048], ["O", 0.0756, 0.4921, 0.339], ["Be", 0.0518, 0.1335, 0.709], ["O", 0.8056, 0.3098, 0.7644], ["Ta", 0.9464, 0.315, 0.7098], ["O", 0.8069, 0.5535, 0.751], ["O", 0.9382, 0.9496, 0.4958], ["O", 0.9356, 0.9698, 0.6907], ["O", 0.2006, 0.7041, 0.6795], ["O", 0.4896, 0.1254, 0.7858], ["O", 0.9988, 0.7694, 0.49], ["O", 0.6595, 0.4551, 0.6165], ["O", 0.5163, 0.2001, 0.8865], ["O", 0.7386, 0.4651, 0.8482], ["Ta", 0.9716, 0.1363, 0.5239], ["O", 0.1303, 0.7699, 0.3394], ["Ta", 0.8159, 0.8757, 0.6339], ["O", 0.0158, 0.5805, 0.5586], ["O", 0.4892, 0.2851, 0.3675], ["O", 0.1784, 0.1363, 0.7361], ["O", 0.0256, 0.4468, 0.6487], ["O", 0.8357, 0.9421, 0.4067], ["O", 0.0552, 0.4974, 0.7498], ["O", 0.2366, 0.0291, 0.8304], ["O", 0.3314, 0.8409, 0.7997], ["Ta", 0.4145, 0.7164, 0.5565], ["O", 0.3303, 0.4983, 0.6624], ["H", 0.3789, 0.2877, 0.191], ["H", 0.816, 0.4964, 0.2821], ["H", 0.9481, 0.8012, 0.2773], ["H", 0.1203, 0.2482, 0.2549], ["H", 0.6824, 0.5025, 0.8349], ["H", 0.5952, 0.2895, 0.8754], ["H", 0.1926, 0.8951, 0.9087], ["H", 0.0397, 0.4414, 0.8757]]}, "structure_after_r2scan": {"lattice_angstrom": [[11.0, 0.0, 0.0], [-5.5, 9.526, 0.0], [0.0, 0.0, 26.092]], "sites_fractional": [["Mo", 0.1557, 0.6464, 0.0624], ["S", 0.8219, 0.313, 0.0019], ["S", 0.823, 0.3136, 0.1217], ["Mo", 0.3224, 0.9791, 0.0625], ["S", 0.9896, 0.647, 0.0022], ["S", 0.9884, 0.6462, 0.122], ["Mo", 0.1545, 0.1458, 0.0614], ["S", 0.8224, 0.813, 0.0022], ["S", 0.8217, 0.8127, 0.1219], ["Mo", 0.3225, 0.4814, 0.0612], ["S", 0.9881, 0.1461, 0.0018], ["S", 0.9891, 0.1468, 0.1216], ["Mo", 0.4897, 0.8131, 0.0627], ["S", 0.1553, 0.4809, 0.0017], ["S", 0.1559, 0.4797, 0.1217], ["Mo", 0.4895, 0.3126, 0.0616], ["S", 0.1555, 0.979, 0.0025], ["S", 0.1553, 0.9802, 0.122], ["Mo", 0.6554, 0.646, 0.0619], ["S", 0.3224, 0.3132, 0.0016], ["S", 0.321, 0.314, 0.1197], ["Mo", 0.8223, 0.9798, 0.062], ["S", 0.49, 0.6481, 0.0019], ["S", 0.4889, 0.6456, 0.1219], ["Mo", 0.6559, 0.1463, 0.0621], ["S", 0.3235, 0.8121, 0.0033], ["S", 0.3225, 0.8127, 0.1226], ["Mo", 0.8223, 0.4798, 0.0618], ["S", 0.4883, 0.1445, 0.0026], ["S", 0.4897, 0.1465, 0.1219], ["Mo", 0.9887, 0.8129, 0.0622], ["S", 0.6558, 0.4795, 0.0018], ["S", 0.6554, 0.4792, 0.1217], ["Mo", 0.9892, 0.3134, 0.0617], ["S", 0.6553, 0.9794, 0.0023], ["S", 0.6566, 0.9804, 0.1222], ["O", 0.0837, 0.2688, 0.6759], ["Ta", 0.0571, 0.6416, 0.6305], ["Ta", 0.4226, 0.8649, 0.4334], ["O", 0.4698, 0.4497, 0.547], ["O", 0.4685, 0.7866, 0.3807], ["Ta", 0.1255, 0.9869, 0.7753], ["O", 0.5838, 0.7164, 0.5478], ["Ta", 0.6207, 0.1653, 0.7335], ["O", 0.1468, 0.2376, 0.4953], ["O", 0.1175, 0.9936, 0.3996], ["Ta", 0.9737, 0.5752, 0.3613], ["O", 0.7824, 0.204, 0.6777], ["O", 0.9411, 0.9369, 0.7931], ["O", 0.374, 0.7228, 0.4856], ["O", 0.4497, 0.0216, 0.3771], ["Ta", 0.2482, 0.9531, 0.3634], ["O", 0.6259, 0.7464, 0.3125], ["Ta", 0.1671, 0.3822, 0.6153], ["O", 0.5067, 0.032, 0.6802], ["Ta", 0.4284, 0.4126, 0.3924], ["Ta", 0.6286, 0.1922, 0.5058], ["O", 0.6858, 0.8542, 0.6975], ["Ta", 0.4628, 0.2772, 0.2901], ["Ta", 0.0483, 0.8961, 0.5502], ["O", 0.8437, 0.1299, 0.4776], ["Be", 0.4885, 0.7339, 0.3288], ["O", 0.9015, 0.6224, 0.6611], ["O", 0.9956, 0.5665, 0.4344], ["O", 0.6626, 0.6766, 0.6406], ["O", 0.8132, 0.357, 0.51], ["Ta", 0.7243, 0.6579, 0.3244], ["O", 0.652, 0.1491, 0.5781], ["O", 0.432, 0.8984, 0.5684], ["O", 0.0538, 0.6817, 0.8063], ["O", 0.4804, 0.7736, 0.6331], ["O", 0.3403, 0.3552, 0.3211], ["O", 0.5594, 0.0086, 0.4766], ["O", 0.5374, 0.9554, 0.8614], ["Ta", 0.8972, 0.4957, 0.8042], ["O", 0.9873, 0.0208, 0.5874], ["Ta", 0.7954, 0.9581, 0.7559], ["O", 0.7383, 0.9765, 0.6052], ["O", 0.9468, 0.1646, 0.7498], ["O", 0.8514, 0.7672, 0.5816], ["O", 0.4826, 0.2167, 0.5289], ["Ta", 0.6967, 0.5149, 0.6908], ["O", 0.2825, 0.4627, 0.3907], ["O", 0.1509, 0.8609, 0.7335], ["O", 0.3979, 0.701, 0.7455], ["O", 0.8714, 0.7034, 0.387], ["O", 0.6724, 0.0329, 0.7639], ["O", 0.0016, 0.2799, 0.5729], ["O", 0.4118, 0.2663, 0.2221], ["Ta", 0.5732, 0.9932, 0.6196], ["O", 0.1208, 0.8271, 0.601], ["Ta", 0.9123, 0.5501, 0.4993], ["O", 0.2522, 0.5587, 0.5762], ["O", 0.2507, 0.856, 0.4304], ["O", 0.7481, 0.5641, 0.5099], ["O", 0.3008, 0.0833, 0.3098], ["O", 0.3575, 0.6304, 0.2965], ["O", 0.8768, 0.8189, 0.2905], ["O", 0.2967, 0.9256, 0.9071], ["O", 0.2165, 0.0555, 0.5323], ["Ta", 0.4848, 0.6577, 0.6901], ["O", 0.6225, 0.2568, 0.4397], ["Ta", 0.2288, 0.4601, 0.3201], ["Ta", 0.9442, 0.8715, 0.4291], ["O", 0.2473, 0.2825, 0.5893], ["Ta", 0.6522, 0.5816, 0.5682], ["O", 0.7353, 0.1174, 0.383], ["Ta", 0.6417, 0.2141, 0.3701], ["O", 0.4016, 0.6504, 0.8565], ["O", 0.8786, 0.5903, 0.297], ["O", 0.1269, 0.3398, 0.2647], ["Ta", 0.4882, 0.7958, 0.8175], ["O", 0.6681, 0.8133, 0.8008], ["O", 0.8035, 0.3997, 0.364], ["Ta", 0.3324, 0.2614, 0.5245], ["O", 0.5646, 0.5553, 0.7225], ["Ta", 0.4197, 0.0349, 0.8534], ["O", 0.6099, 0.4822, 0.2909], ["O", 0.597, 0.5758, 0.3893], ["O", 0.3869, 0.3244, 0.4563], ["O", 0.9614, 0.4221, 0.8555], ["O", 0.5944, 0.2148, 0.2966], ["Ta", 0.1941, 0.7193, 0.7528], ["Be", 0.8004, 0.0624, 0.422], ["O", 0.6122, 0.324, 0.7035], ["O", 0.0807, 0.4988, 0.3398], ["Be", 0.0571, 0.1417, 0.7108], ["O", 0.8094, 0.3157, 0.7636], ["Ta", 0.9505, 0.3209, 0.7099], ["O", 0.81, 0.5561, 0.7496], ["O", 0.9435, 0.9546, 0.4964], ["O", 0.9402, 0.9768, 0.6913], ["O", 0.206, 0.7084, 0.6787], ["O", 0.4943, 0.1301, 0.7849], ["O", 0.0016, 0.7732, 0.4902], ["O", 0.6669, 0.4621, 0.6153], ["O", 0.5257, 0.2079, 0.8855], ["O", 0.7436, 0.4711, 0.8475], ["Ta", 0.974, 0.1395, 0.5249], ["O", 0.1302, 0.7742, 0.3387], ["Ta", 0.8199, 0.8815, 0.634], ["O", 0.0198, 0.5845, 0.5578], ["O", 0.4918, 0.2876, 0.3678], ["O", 0.1841, 0.1438, 0.7374], ["O", 0.0297, 0.451, 0.6487], ["O", 0.835, 0.9431, 0.4084], ["O", 0.0587, 0.5056, 0.7492], ["O", 0.243, 0.0348, 0.8302], ["O", 0.3369, 0.8474, 0.7989], ["Ta", 0.4174, 0.7192, 0.5551], ["O", 0.334, 0.5033, 0.6622], ["H", 0.3735, 0.2836, 0.1911], ["H", 0.817, 0.5001, 0.2815], ["H", 0.9536, 0.8065, 0.2797], ["H", 0.1032, 0.2457, 0.256], ["H", 0.6868, 0.5099, 0.8358], ["H", 0.6043, 0.2988, 0.875], ["H", 0.202, 0.9072, 0.9103], ["H", 0.0319, 0.4241, 0.8776]]}, "definitions": "The barrier for holes is the channel's valence edge less the insulator's, and that for electrons is the insulator's conduction edge less the channel's. By our own rule, the glass's valence edge passes over one filled level for every 20 anions, which in oxides usually puts it 0.2 to 0.7 eV under the highest, and with nitrogen can put it further. Its conduction edge passes over up to as many empty levels that are spread over fewer than ten atoms.", "run_times": ["r²SCAN and HSE06 on the channel in our DFT code, 2 runs (3 to 12 atoms): 8 to 30 s each on 16 vCPUs (AMD EPYC, Intel Xeon).", "melt, quench and vibrations of the glass with PET-MAD, 6 runs (97 atoms): 1,395 to 1,918 s each on 4 vCPUs (AMD EPYC).", "r²SCAN relaxation of the glass in our DFT code, 6 runs (97 atoms): 263 to 558 s each on 16 vCPUs (AMD EPYC, Intel Xeon).", "levels of the glass in our DFT code, once with HSE06 and twice with dielectric-dependent PBE0, 6 runs (97 atoms): 185 to 330 s each on 16 vCPUs (AMD EPYC).", "melt and quench of the film with PET-MAD, 16 runs (123 atoms): 1,360 to 2,225 s each on 4 vCPUs (AMD EPYC).", "relaxation of the sheet on the film with PET-MAD and D3, 16 runs (159 atoms): 484 to 1,127 s each on 4 vCPUs (AMD EPYC).", "r²SCAN+rVV10 relaxation of the stack in our DFT code, 16 runs (159 atoms): 62 to 156 s each on 16 vCPUs (AMD EPYC, Intel Xeon)."]}